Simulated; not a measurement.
{"formula": "Rb5LiO2Te", "space_group": "P4/mmm", "property": "point defect", "of": {"defect": "Ba on Rb's site", "site": ["Rb", "4i", 0, 0.5, 0.2624]}, "method": {"name": "HSE06 supercell at one k-point, with the atoms held where r²SCAN+rVV10 left them after a search in PBEsol, and corrected for its size", "program": "VASP 6.6.1, with our DFT code for the band gap and the permittivities, and pydefect 0.10.1 for the correction"}, "notes": ["Only the nearest neighbours are listed, so longer bonds may be left out.", "A shallow level's depth isn't the hybrid's own, since the model takes its mass and permittivity from the study in r²SCAN.", "The remaining notes are on the crystal's structure and ground state.", "Without spin–orbit coupling, a narrow gap in r²SCAN+rVV10 of a compound of Sb, Te, Hg or Tl can be too wide as well as too narrow."], "caution": "Some of these results are doubtful; see the notes after them.", "structure": {"cell": {"a": 5.541, "c": 9.422}, "sites": [["Rb", "1a", 0, 0, 0], ["Rb", "4i", 0, 0.5, 0.2624], ["Li", "1b", 0, 0, 0.5], ["O", "2g", 0, 0, 0.3127], ["Te", "1c", 0.5, 0.5, 0]], "relaxed_in": "r²SCAN+rVV10", "starting_structure": "a calculated one from the Alexandria database"}, "values": {"host_band_gap_eV": 1.95, "stable_charges": [1, 0], "transition_levels": [{"charges": "+1/0", "above_valence_band_eV": 1.85, "below_conduction_band_eV": 0.1, "kind": "shallow donor"}]}, "ground_state": {"method": "r²SCAN+rVV10", "program": "our DFT code", "energy_above_hull_meV_per_atom": 41, "magnetic_order": "none"}, "notes_on_the_results": {"notes": ["Charges from +1 to −1 were calculated, in a supercell of 54 atoms whose images lie 12.3 Å apart. There, at one mean-value k-point, away from Γ, VASP relaxed ten defect structures with PBEsol, and then, with r²SCAN+rVV10, the best at each charge that the defect held. A relaxation stops, often at its first step in the second functional, once it is predicted to gain under 4 meV more in the first or 8 meV in the second, and that gain is counted. One that runs out of steps may have up to 50 meV left. The size correction (after Kumagai and Oba) uses a static permittivity of 7.4 to 7.7 by axis. Of two sites it is on the one that is lowest at a charge of +1, by 0.19 eV in PBEsol. Its other charges were started only there, and on another site its levels may differ.", "VASP then ran HSE06 on two of the defect's structures and on the perfect cell, with the atoms held. Those are the states that were stable in r²SCAN or might become so, and the hybrid hasn't tested any other charge. The valence-band top is the perfect cell's highest level, moved by r²SCAN's step from its k-point to the true top, and the gap of 2.0 eV is HSE06's by our DFT code. These values leave out spin–orbit coupling, which hardly changes the ground state's gap.", "As the Fermi level rises through the gap, the defect's charge goes from +1 to 0. (+1/0) is shallow: no deeper state of its electron was found, and a hydrogen-like model with a calculated band mass of 0.41 free-electron masses binds it by roughly 0.099 eV. No negative state was found to be stable in the gap.", "Counting from the valence-band top, the study from r²SCAN+rVV10's energies, in the same gap, has (+1/0) shallow, about 0.099 eV from the conduction-band bottom by a hydrogen-like model.", "At a charge of +1, it has 2 O at 2.49 Å and 2 Te at 3.48 Å, where Rb had 2 O at 2.81 Å and 2 Te at 3.71 Å, and lies 0.3 Å off the site.", "In HSE06 some of the charge is in a band at a charge of 0, so that state is left out.", "At a charge of −1 the extra electrons spread widely from each of the search's usual starting structures that settled in PBEsol, whose conduction band lies too low. So three distorted starting structures were relaxed again at a k-point where that band lies 0.52 eV higher. None gave a settled structure with those electrons localised in the gap. A DX centre isn't ruled out.", "These further numbers aren't settled. A state at a charge of 0 isn't counted, since some of the charge is in a band. If it is counted, then by HSE06's own states, at +1 and 0, (+1/0) lies 0.15 eV below the conduction-band bottom. The energy of so spread an electron depends on the cell. At its one k-point, the perfect crystal's lowest empty level lies 0.28 eV above the conduction-band bottom, and the electron gains up to 0.08 eV by exchange with itself."], "on_the_method": {"known_error": "Twenty donors' levels were 0.13 eV from measured ones on average, but the eight deeper than 0.1 eV were 0.3 off and the worst 1.2."}}, "run_times": {"this_property": ["Our DFT code, r²SCAN single point, 2 runs (9 atoms): 4 s (36 k-points) and 12 s (128 k-points) on 4 vCPUs.", "Our DFT code, r²SCAN single point with band energies, 3 runs (9 atoms): from 4 s (36 k-points, bands at 13 k-points) to 14 s (64 k-points, bands at 4 k-points) on 4 vCPUs, summing to 32 s.", "Our DFT code, HSE06 single point with band energies (9 atoms, 75 k-points, bands at 1 k-point): 70 s on 16 vCPUs (Intel Xeon).", "Our DFT code, r²SCAN DFPT Γ-point phonons, permittivity and Born charges with their ground state (9 atoms, 72 k-points, further k-points of its own for the field's response): 58 s on 16 vCPUs (AMD EPYC).", "pydefect, finite-size charge corrections, 10 runs: 2 to 4 s each on 4 vCPUs (AMD EPYC), summing to 23 s.", "Its runs, timed or not, include those on the perfect crystal, and the semilocal search for the defect's structures."]}}